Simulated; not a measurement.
{"formula": "In3AsSe3", "space_group": "Pmn2_1", "property": "orbital make-up of the electronic states", "method": {"name": "r²SCAN+rVV10, with Löwdin's projections of the states", "program": "our DFT code", "known_error": "In our tests on 61 crystals, our DFT code and VASP agreed within 0.05 eV on a centre and 1 point on a share nine times in ten, but another choice of orbitals often changes a share by 10 to 60% of itself, and typically moves a centre by 0.1 eV, or by 0.3 for an early metal's d and 0.7 for a metal's p."}, "notes": ["Our DFT code projects the states on free atoms' orbitals, made orthogonal by Löwdin's method, and our own script averages over energy, so counts and shares are approximate.", "A shell's centre is the mean energy of the middle 80% of its filled states, over all its element's atoms, and its marks are the means around their 10% and 90% points. Its count includes its share of the bonds, so a formally empty shell has one too.", "Energies are from the valence-band top, and states are counted down to −17 eV. A shell may have gaps between its marks, so its centre is a mean and needn't be a level. Weight in a distant band can pull a mark far out, and the centre too.", "The shares of the highest filled and the lowest empty state are means over any states that are degenerate with them. Those within 0.3 eV can differ, since a flatter band nearby can outweigh that state.", "The rest of the states lies in shells that aren't named, such as most elements' outer s, or in no orbital, as between the atoms.", "These states are calculated without spin–orbit coupling, which would split In 5p and Se 4p."], "caution": "Some of these results are doubtful; see the notes after them.", "structure": {"cell": {"a": 4.159, "b": 16.59, "c": 5.913}, "sites": [["In", "2a", 0, 0.0657, 0], ["In", "2a", 0, 0.3004, 0.0016], ["In", "2a", 0, 0.566, 0.0095], ["As", "2a", 0, 0.433, 0.2455], ["Se", "2a", 0, 0.1826, 0.2727], ["Se", "2a", 0, 0.7041, 0.2231], ["Se", "2a", 0, 0.9282, 0.2207]], "relaxed_in": "r²SCAN+rVV10", "starting_structure": "a calculated one from the Alexandria database"}, "values": {"filled_shells": {"In 5s": {"electrons_per_atom": 1.0, "centre_eV": -6.2, "lower_mark_eV": -12.3, "upper_mark_eV": -3.8}, "In 5p": {"electrons_per_atom": 1.6, "centre_eV": null, "lower_mark_eV": null, "upper_mark_eV": -1.6}, "As 4s": {"electrons_per_atom": 1.5, "centre_eV": -10.9, "lower_mark_eV": -12.8, "upper_mark_eV": -7.4}, "As 4p": {"electrons_per_atom": 3.8, "centre_eV": -2.85, "lower_mark_eV": -5.9, "upper_mark_eV": -1.1}, "Se 4p": {"electrons_per_atom": 4.5, "centre_eV": -2.59, "lower_mark_eV": -5.4, "upper_mark_eV": -0.9}}, "shares_within_0.3_eV_of_the_valence_band_top_percent": {"Se 4p": 95, "In 5p": 3, "As 4p": 1, "the rest": 1}, "shares_within_0.3_eV_of_the_conduction_band_bottom_percent": {"In 5s": 44, "Se 4p": 32, "As 4s": 7, "In 5p": 4, "As 4p": 3, "the rest": 11}, "shares_of_the_highest_filled_state_percent": {"Se 4p": 98, "In 5p": 1, "the rest": 1}, "shares_of_the_lowest_empty_state_percent": {"In 5s": 49, "Se 4p": 29, "As 4s": 7, "In 5p": 2, "As 4p": 1, "the rest": 12}}, "ground_state": {"method": "r²SCAN+rVV10", "program": "our DFT code", "energy_above_hull_meV_per_atom": 18, "magnetic_order": "none"}, "notes_on_the_results": {"notes": ["Part of In 5p lies far down, among the s bands, which pull its lower mark down to −12.7 eV, and can pull its centre too, which comes out at −4.97 eV, so neither is given as a value.", "At the conduction-band bottom the band is so light that few k-points lie near it, so the shares within 0.3 eV of it may be off by 10 points.", "The remaining notes are on the crystal's structure and ground state.", "At its size, the gap in r²SCAN+rVV10 is typically 20 to 40% too narrow, by our tests, and can be under half the real one."]}, "run_times": {"this_property": ["Our DFT code, r²SCAN+rVV10 single point with density of states (14 atoms, 105 k-points, 520-point k-mesh for the density of states): 73 s on 16 vCPUs (AMD EPYC)."]}}